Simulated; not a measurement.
{"series": "Sc(Me-amd)3* + H* → Sc(Me-amd)2* + HMe-amd* (HMe-amd is N,N'-dimethylacetamidine, C4H10N2) (Me-amd is N,N'-dimethylacetamidinate, C4H9N2), on the clean faces of conductors", "what_changes": "the face", "about": "These values are gathered from the members' own records, and the series may have further members that aren't given here. A pair of members is compared in the methods that have both. The methods disagree on it if two put it in opposite orders, each by more than any stated margin, and it's otherwise too close to tell if one is within that margin. Signs are counted likewise. A percentage is null where the mean size is within the margin. Agreement between methods doesn't show that they're right.", "quantities": [{"quantity": "the reaction's energy, in eV", "methods_and_checks": ["Plane-wave PAW DFT. rev-vdW-DF2 made the structures and vibrations, from starts that learned potentials proposed, and r²SCAN+rVV10, optB88-vdW and RPBE are single points on those structures. optB88-vdW is close kin to rev-vdW-DF2, so their agreement shows little, and RPBE has no dispersion, so it binds large fragments too weakly. A star marks what is adsorbed. Each fragment is alone in its cell on a clean face, where a film that grows is crowded and rough. Energies are electronic, with no zero-point energy unless they say so. Against 9 binding energies of H, O and small molecules on Ru, Rh and Ir, derived from measurements, the mean absolute error was 0.33 eV (29% of the mean size) in rev-vdW-DF2, 0.49 (43%) in r²SCAN+rVV10, 0.33 (29%) in optB88-vdW and 0.29 (25%) in RPBE. In rev-vdW-DF2, all of them were too strong. RPBE's error is mostly that of NH₃ and two alkanes, which it binds too weakly or not at all. In rev-vdW-DF2, 7 differences between them of over 0.2 eV (0.61 on average) were 25% off, and 100% had the right sign. So rev-vdW-DF2 missed our pass mark (0.2 eV and 25%, with differences under 50% off and 85% right in sign). Trends between faces are barely tested. No measured case had a halogen, a precursor or a large ligand, or was on Mo or a compound. In all 26 whole reactions that were checked against tabulated enthalpies (of metal halides, carbonyls and RuO₄), all four methods put the way from the gaseous precursor to the film too far uphill, by a mean 1.6 to 1.9 eV a molecule (47% to 57% of the mean size). Their spread doesn't show this error, and how it's shared among the steps is unknown."], "members": [{"member": "Al₃Sc(111)", "rev-vdW-DF2": 0.2, "r²SCAN+rVV10": 0.21, "optB88-vdW": 0.32, "RPBE": -0.02}, {"member": "ScSi(010)", "rev-vdW-DF2": 0.46, "r²SCAN+rVV10": 0.64, "optB88-vdW": 0.56, "RPBE": 0.28}], "agreement": {"margin": 0.05, "all methods but RPBE": {"on_each_member's_sign": {"agree": 2, "disagree": 0}, "on_each_pair's_order": {"agree": 1, "disagree": 0}}, "all methods": {"on_each_member's_sign": {"agree": 1, "disagree": 0, "too_close_to_tell": 1}, "on_each_pair's_order": {"agree": 1, "disagree": 0}}, "r²SCAN+rVV10 against rev-vdW-DF2": {"on_each_member's_sign": {"agree": 2, "disagree": 0}, "on_each_pair's_order": {"agree": 1, "disagree": 0}, "mean_difference": 0.095, "mean_absolute_difference_as_percent_of_the_mean_size": 28.8, "mean_absolute_difference_in_changes_between_members_as_percent_of_their_mean_size": 65.4}, "optB88-vdW against rev-vdW-DF2": {"on_each_member's_sign": {"agree": 2, "disagree": 0}, "on_each_pair's_order": {"agree": 1, "disagree": 0}, "mean_difference": 0.11, "mean_absolute_difference_as_percent_of_the_mean_size": 33.3, "mean_absolute_difference_in_changes_between_members_as_percent_of_their_mean_size": 7.7}, "RPBE against rev-vdW-DF2": {"on_each_member's_sign": {"agree": 1, "disagree": 0, "too_close_to_tell": 1}, "on_each_pair's_order": {"agree": 1, "disagree": 0}, "mean_difference": -0.2, "mean_absolute_difference_as_percent_of_the_mean_size": 60.6, "mean_absolute_difference_in_changes_between_members_as_percent_of_their_mean_size": 15.4}}}, {"quantity": "the barrier, as the rise from the reactants to the highest of them, the top and the products, in eV", "methods_and_checks": ["Plane-wave PAW DFT. rev-vdW-DF2 made the structures and vibrations, from starts that learned potentials proposed, and r²SCAN+rVV10, optB88-vdW and RPBE are single points on those structures. optB88-vdW is close kin to rev-vdW-DF2, so their agreement shows little, and RPBE has no dispersion, so it binds large fragments too weakly. A star marks what is adsorbed. Each fragment is alone in its cell on a clean face, where a film that grows is crowded and rough. Energies are electronic, with no zero-point energy unless they say so. Against 15 barriers of small molecules on Ru, Rh, Ir and NiAl, derived from measurements (three are those of functionals that match molecular beams, one of them RPBE), the mean absolute error was 0.41 eV (46% of the mean size) in rev-vdW-DF2, 0.50 (55%) in r²SCAN+rVV10, 0.35 (39%) in optB88-vdW and 0.16 (18%) in RPBE. On average rev-vdW-DF2 put the 7 from the gas 0.56 eV (77%) too low, the 5 splittings on the surface 0.29 eV (31%) too low and the 3 recombinations 0.28 eV (22%) too high. In rev-vdW-DF2, 29 differences between them of over 0.2 eV (0.87 on average) were 58% off, and 86% had the right sign. So rev-vdW-DF2 missed our pass mark (0.2 eV and 25%, with differences under 50% off and 85% right in sign). RPBE met it. Trends between faces are barely tested. No measured case had a halogen, a precursor or a large ligand, or was on Mo or a silicide. In all 26 whole reactions that were checked against tabulated enthalpies (of metal halides, carbonyls and RuO₄), all four methods put the way from the gaseous precursor to the film too far uphill, by a mean 1.6 to 1.9 eV a molecule (47% to 57% of the mean size). Their spread doesn't show this error, and how it's shared among the steps is unknown."], "members": [{"member": "Al₃Sc(111)", "rev-vdW-DF2": 1.28, "r²SCAN+rVV10": 1.37, "optB88-vdW": 1.36, "RPBE": 1.25}, {"member": "ScSi(010)", "rev-vdW-DF2": 1.55, "r²SCAN+rVV10": 1.64, "optB88-vdW": 1.64, "RPBE": 1.62}], "agreement": {"margin": 0.05, "all methods but RPBE": {"on_each_member's_sign": {"agree": 2, "disagree": 0}, "on_each_pair's_order": {"agree": 1, "disagree": 0}}, "all methods": {"on_each_member's_sign": {"agree": 2, "disagree": 0}, "on_each_pair's_order": {"agree": 1, "disagree": 0}}, "r²SCAN+rVV10 against rev-vdW-DF2": {"on_each_member's_sign": {"agree": 2, "disagree": 0}, "on_each_pair's_order": {"agree": 1, "disagree": 0}, "mean_difference": 0.09, "mean_absolute_difference_as_percent_of_the_mean_size": 6.4, "mean_absolute_difference_in_changes_between_members_as_percent_of_their_mean_size": 0.0}, "optB88-vdW against rev-vdW-DF2": {"on_each_member's_sign": {"agree": 2, "disagree": 0}, "on_each_pair's_order": {"agree": 1, "disagree": 0}, "mean_difference": 0.085, "mean_absolute_difference_as_percent_of_the_mean_size": 6.0, "mean_absolute_difference_in_changes_between_members_as_percent_of_their_mean_size": 3.7}, "RPBE against rev-vdW-DF2": {"on_each_member's_sign": {"agree": 2, "disagree": 0}, "on_each_pair's_order": {"agree": 1, "disagree": 0}, "mean_difference": 0.02, "mean_absolute_difference_as_percent_of_the_mean_size": 3.5, "mean_absolute_difference_in_changes_between_members_as_percent_of_their_mean_size": 37.0}}}]}